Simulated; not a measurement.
{"formula": "Eu2UO5", "space_group": "C2/c", "property": "magnetic ground state among collinear orders", "method": {"name": "r²SCAN", "program": "dft", "known_error": "On compounds of Ce, Yb and the actinides in our tests, it told rightly whether a magnet has a net moment or is an antiferromagnet in 29 of 41, and gave moments to 30 of 43 that have no magnetic order. Its competing phases and elements may have used any of our builds. Put on one zero, their energies agreed within 0.13 meV per atom in nine of ten, but about one magnetic run in fifty ended in another state."}, "notes": ["The moments are spins alone, and a site's is that within a sphere whose radius is about 0.4 of its atom's shortest bond.", "A label such as O1 counts that element's sites, in the structure's order.", "The values with spin–orbit coupling rest on a further run, with no atom moved and the spins started along c. All the others leave it out. A small change in an actinide's spin doesn't show that the coupling matters little.", "The polarisation is averaged over about 0.1 eV.", "r²SCAN can make the volume of a compound of divalent Eu 5% too small. It also binds trivalent Eu too weakly, by about 0.6 eV for each Eu atom beyond its usual error, in our test against measurement.", "A partly filled 5f shell has several states in r²SCAN, and a calculation can end in one that is up to 0.1 eV per atom above the lowest, with another gap and another ranking of the magnetic orders.", "The moments on uranium are the spins alone, without the orbital moment, which opposes the spin and is usually as large or larger. The real moments on uranium, and their order, may be quite different, or they may vanish.", "r²SCAN can give a metal moments that are too large, or that the real one lacks, and can choose the wrong order."], "caution": "Some of these results are doubtful; see the notes after them.", "structure": {"cell": {"a": 11.86, "b": 5.602, "c": 7.966, "beta": 110.01}, "sites": [["Eu", "8f", 0.1726, 0.4675, 0.3332], ["U", "4a", 0, 0, 0], ["O", "4e", 0, 0.1808, 0.25], ["O", "8f", 0.1362, 0.2377, 0.0262], ["O", "8f", 0.1508, 0.249, 0.6076]], "relaxed_in": "r²SCAN", "starting_structure": "a guess, made by putting other elements into another crystal's structure, and relaxing or resizing it with learned potentials"}, "values": {"magnetic_order": "ferromagnetic", "kind_of_order_is_decided_in_this_method": false, "net_moment_μB_per_formula_unit": 14.0, "magnetisation_T": 1.31, "site_moments_μB": {"Eu": 6.3, "U": 0.86, "O1": -0.05, "O2": -0.06, "O3": -0.06}, "spin_polarisation_at_fermi_level_percent": 100, "whole_band_gap_of_the_insulating_spin_eV": 3.71, "with_spin_orbit": {"sizes_of_spin_moments_μB": {"Eu": 6.28, "U": 0.78}, "net_spin_moment_μB_per_formula_unit": 13.89}, "without_it_on_the_same_k_points": {"sizes_of_spin_moments_μB": {"Eu": 6.3, "U": 0.86}, "net_spin_moment_μB_per_formula_unit": 14.0}, "list_of_orders": [{"order": "parallel spins", "energy_meV_per_magnetic_atom": -4.3}, {"order": "spins opposed in all of the U–U pairs at 3.98 Å, all at 6.54 Å, none of the Eu–Eu pairs at 3.61 Å and half of the Eu–U pairs at 3.65 Å", "energy_meV_per_magnetic_atom": -2.0}, {"order": "Eu opposed to U (spins opposed in none of the U–U pairs at 3.98 Å, none at 6.54 Å, none of the Eu–Eu pairs at 3.61 Å and all of the Eu–U pairs at 3.65 Å)", "energy_meV_per_magnetic_atom": 0}]}, "ground_state": {"method": "r²SCAN", "program": "dft", "energy_above_hull_meV_per_atom": 1}, "notes_on_the_results": {"notes": ["By their coarse meshes of k-points, the list's energies can be several meV off.", "Its Eu has a moment of about 6 μB, which marks it as trivalent, or nearly so. The real trivalent ion has no moment in its ground state, since its orbital moment, which is left out here, cancels its spin. r²SCAN also puts its one empty majority-spin 4f level at or just above the Fermi level, which closes any real gap or makes it far too narrow.", "The magnetic order is undecided, since the lowest states are too close to rank with confidence. One of them has a net moment of 13.0 μB per formula unit, and the values are for another.", "This is the lowest state found from 20 collinear starts. The list's distances and energies, per Eu or U atom, are from rougher runs with fewer k-points, on the structure relaxed from parallel spins. With the full k-points, and relaxed only where that promised a gain, the best other state lies 2.3 meV per Eu or U atom higher. The list leaves out further states, from +0.2 up.", "It is a half-metal, with its gap in the minority spin. r²SCAN puts europium's filled 4f states too high, which often closes a gap, and then makes its magnetic order and spin polarisation unreliable. In that functional the crystal's electrons nearly fill whole bands, so the real one may well be a semiconductor. r²SCAN puts the filled 5f levels of uranium too high and the empty ones too low, which can close a gap, and then makes its magnetic order and spin polarisation unreliable. Such salts are usually insulators, so the real crystal may well have a gap."]}}